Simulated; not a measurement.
{"formula": "SrLa3Sb3", "space_group": "P2_13", "property": "orbital make-up of the electronic states", "method": {"name": "r²SCAN+rVV10, with Löwdin's projections of the states", "program": "our DFT code", "known_error": "In our tests on 61 crystals, our DFT code and VASP agreed within 0.05 eV on a centre and 1 point on a share nine times in ten, but another choice of orbitals often changes a share by 10 to 60% of itself, and typically moves a centre by 0.1 eV, or by 0.3 for an early metal's d and 0.7 for a metal's p."}, "notes": ["Our DFT code projects the states on free atoms' orbitals, made orthogonal by Löwdin's method, and our own script averages over energy, so counts and shares are approximate.", "A shell's centre is the mean energy of the middle 80% of its filled states, over all its element's atoms, and its marks are the means around their 10% and 90% points. Its count includes its share of the bonds, so a formally empty shell has one too.", "Energies are from the Fermi level, and states are counted down to −12 eV, or −17 for La 5d, Sb 5s and Sb 5p. A shell may have gaps between its marks, so its centre is a mean and needn't be a level. Weight in a distant band can pull a mark far out, and the centre too.", "Densities of states are of both spins, and are converged to about 5%, except beside narrow peaks and in dips. Those at the Fermi level are averaged over about 0.1 eV, so beside a steep edge they take in its tail.", "The rest of the states lies in shells that aren't named, such as most elements' outer s, or in no orbital, as between the atoms. Most metals' empty p shells aren't projected on, so their neighbours' counts and shares take in part of that weight.", "The empty d shell of Sr is projected on for the shares, and not for the counts.", "The d shells of Sr and La are wide enough to take in part of the neighbours' states, so their weight in the filled states and at the Fermi level can be too high.", "The f shell of La is empty in the free atom, so its count is mixed in from other states, and its weight in the filled states and at the Fermi level depends much on the projection.", "These states are calculated without spin–orbit coupling, which would split Sb 5p."], "caution": "The crystal's structure or ground state is in some doubt; see the notes after the results.", "structure": {"cell": {"a": 9.756}, "sites": [["Sr", "4a", 0.3197, 0.3197, 0.3197], ["La", "4a", 0.0709, 0.0709, 0.0709], ["La", "4a", 0.5708, 0.5708, 0.5708], ["La", "4a", 0.8219, 0.8219, 0.8219], ["Sb", "12b", 0.0035, 0.7493, 0.127]], "relaxed_in": "r²SCAN+rVV10", "starting_structure": "a calculated one from the Alexandria database"}, "values": {"filled_shells": {"La 5d": {"electrons_per_atom": 2.2, "centre_eV": null, "lower_mark_eV": null, "upper_mark_eV": -0.2}, "La 4f": {"electrons_per_atom": 0.1, "centre_eV": -1.8, "lower_mark_eV": -4.1, "upper_mark_eV": -0.2}, "Sb 5s": {"electrons_per_atom": 1.5, "centre_eV": -9.3, "lower_mark_eV": -9.6, "upper_mark_eV": -8.9}, "Sb 5p": {"electrons_per_atom": 3.9, "centre_eV": -2.53, "lower_mark_eV": -3.6, "upper_mark_eV": -1.7}}, "states_at_the_fermi_level_per_eV_per_atom": 0.65, "mean_states_per_eV_per_atom_in_ranges_from_the_fermi_level": {"−1.5 to 0 eV": 0.22, "−0.3 to 0 eV": 0.54, "0 to 0.3 eV": 0.95, "0 to 1.5 eV": 1.49}, "shares_at_the_fermi_level_percent": {"La 5d": 69, "Sr 4d": 10, "Sb 5p": 7, "La 4f": 7, "the rest": 6}, "states_at_the_fermi_level_per_eV_per_atom_of_its_element": {"Sr 4d": 0.44, "La 5d": 1.04, "La 4f": 0.11, "Sb 5s": 0.007, "Sb 5p": 0.11}}, "ground_state": {"method": "r²SCAN+rVV10", "program": "our DFT code", "energy_above_hull_meV_per_atom": 32, "magnetic_order": "ferromagnetic"}, "notes_on_the_results": {"notes": ["Part of La 5d lies far down, among the s bands, which pull its lower mark down to −6.6 eV, and can pull its centre too, which comes out at −2.25 eV, so neither is given as a value.", "Within 1.5 eV of the Fermi level the density of states, per eV and atom and averaged over about 0.1 eV, is highest (5.93) at the upper end of that range. Unaveraged, it is under 0.002, as in a gap or a very light band, from about −1.08 to −0.68 eV.", "The remaining notes are on the crystal's structure and ground state.", "DFT often gives a metal weak moments that the real one lacks, so this one's may not be real."]}, "run_times": {"this_property": ["Our DFT code, r²SCAN+rVV10 single point with density of states, 2 runs (28 atoms, 4×4×4 k-mesh, 7×7×7 k-mesh for the density of states, spin-polarised): 11 min each on 16 vCPUs (Intel Xeon).", "Of these, the runs added for the analysis of the shells (methods run: r²SCAN+rVV10) used 2.8 vCPU-hours.", "Of these, the runs added for the analysis of the Fermi level (methods run: r²SCAN+rVV10) used 2.9 vCPU-hours.", "A calculation may also rest on runs that weren't added for it."]}}